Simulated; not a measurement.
{"material": "amorphous SiO₂/largely crystalline HfO₂ with an oxide layer of 75% Al and 25% Sr", "family": "dipole layers between amorphous silica and largely crystalline hafnia", "design": {"dopant": "Al", "codopant": "Sr", "share": 25}, "added_cations_1e14_per_cm2": {"Al": 5.44, "Sr": 1.81}, "method": "Learned potentials made this structure. NEP89 quenched the two films, and PET-MAD relaxed them, and then, with every mass set to 25 u, melted the middle of the stack at 5000 K, held it at 3200 K for 4.5 ps, cooled it to 1400 K in 9 ps and then to 100 K, and relaxed it. r²SCAN at 500 eV (PAW, Γ point, dipole correction) then relaxed it for up to 12 steps, towards 0.12 eV/Å. Atoms tagged 0 stayed where the potentials put them, and those tagged 2 moved as one body. The undoped stacks' and crystalline oxides' values were calculated beforehand in the DFT code, with the same PAW files. A threshold shift is the vacuum step of a blank, which is the same stack with a layer of HfO₂, less this stack's.", "check_against_measurements": "This method missed its check: for six elements, differences between mean shifts were 0.32 V off, where 0.25 was allowed and predicting no change gives 0.44. That supports a large change's direction, and not its size. The other quantities are unchecked. Measured with Al alone, in other stacks: +40 mV for each 10¹⁴/cm² (Suarez-Segovia et al., IEEE Electron Device Letters), and +0.12 V for 0.56 nm of its oxide (Zheng et al., IEEE Transactions on Electron Devices, 2022). Measured with Sr alone, in other stacks: the most negative of five caps of unknown dose (Kirsch et al., Applied Physics Letters, 2008), whose shifts were 0.25 to 0.6 V in size (Sivasubramani et al., VLSI Symposium 2007).", "limits": "There is no silicon channel, gate metal or fixed charge, and the layer was put at the interface by hand. The potentials have no explicit long-range electrostatics. PET-MAD's energies favour large dipoles more than r²SCAN's do, so it probably exaggerates differences between layers. The slab's free faces can set its gap. The melt's height is fixed by an assumed volume for each oxide, which the added thickness mostly repeats.", "note": "This is one small glass. Its step scatters from glass to glass by 0.6 to 1.2 V, depending on the layer, so only the mean of many is a prediction. A state's shares are as the DFT code divides it among the atoms, and another division would give other shares.", "zero_of_the_shifts": "The blank only adds HfO₂ to HfO₂, which should shift nothing, yet its vacuum step lies 0.26 ± 0.05 V from that of the stack with no layer, for an unknown cause. So the zero of these shifts is unsure by about that much, and those from the blank were mostly more negative than the measured ones. This layer's mean shift is negative from the blank and positive from the stack with no layer, so the calculation doesn't show which way it moves a threshold.", "threshold_shift_of_all_cells_V": {"mean": -0.218, "standard_error": 0.081, "cells": 128, "mean_from_the_stack_with_no_layer": 0.046}, "r2SCAN": {"vacuum_step_hafnia_less_silica_eV": -2.547, "slab_gap_eV": 3.404, "highest_filled_state_shares": {"O": 0.96, "Si": 0.03, "Hf": 0.0, "Al": 0.01, "Sr": 0.0}, "lowest_empty_state_shares": {"O": 0.4, "Si": 0.0, "Hf": 0.6, "Al": 0.0, "Sr": 0.0}, "threshold_shift_V": 1.281, "largest_force_left_eV_per_angstrom": 0.074, "dopants": {"Al": {"effective_coordination_number": 4.07, "oxygen_bond_angstrom": 1.791, "share_of_its_oxygens_on_Si": 0.58, "share_of_its_oxygens_on_Hf": 0.46}, "Sr": {"effective_coordination_number": 5.59, "oxygen_bond_angstrom": 2.566, "share_of_its_oxygens_on_Si": 0.82, "share_of_its_oxygens_on_Hf": 0.36}}, "Si_O_Si_bridges": 39, "oxygens_on_one_Si": 18, "O_O_bonds": 0}, "structure_from_the_learned_potentials": {"cell_angstrom": [10.5, 10.5, 29.0], "elements": "O O Si O O O O O O Si Si O Si Si Si O O O Si O O O Si O O O Si Si O O Si O O O Si O Si O O Si O O O O O Si O Si O Si Si O O Si Si Si O O O O O Si O O O O Si Si O O O O Hf O O Hf Hf O O Hf O O O Hf O O O O O O O O O Hf O O O Hf Hf O O Hf O Hf O O Hf O Hf O Hf O O O Hf O Hf Hf O O O O O Hf Hf O Hf Hf Hf Hf O O O O O O Hf O O O O Hf O O O Al Al Al O O Sr O Al O Al O Al O O Sr O O O", "tags": "0111101110000010111110111110000101101110001000100110001101101110110101012112212111112221121122221122211112222121211112222211211211111122112222221111111111111111111", "positions_angstrom": [[4.499, 5.243, 8.231], [9.808, 1.68, 12.094], [3.764, 2.749, 15.532], [9.244, 1.523, 14.604], [1.942, 8.754, 12.068], [5.368, 9.921, 8.061], [0.983, 4.966, 11.392], [7.125, 9.832, 11.702], [4.544, 9.846, 11.984], [0.792, 3.009, 8.882], [7.914, 2.068, 6.607], [8.447, 5.785, 8.741], [2.76, 0.124, 5.867], [0.438, 2.083, 6.097], [7.83, 6.501, 10.085], [2.792, 8.955, 5.454], [3.489, 5.385, 10.527], [8.025, 8.151, 9.922], [4.925, 5.174, 9.807], [3.106, 3.497, 12.228], [9.761, 9.062, 11.644], [0.823, 3.657, 5.712], [2.983, 9.847, 11.389], [5.839, 0.907, 10.06], [6.187, 6.189, 10.107], [7.721, 2.828, 11.129], [7.277, 8.777, 15.487], [3.788, 9.513, 8.254], [1.086, 4.467, 8.163], [6.609, 2.054, 5.602], [2.963, 7.455, 6.284], [8.756, 0.414, 10.11], [4.731, 3.863, 5.977], [5.822, 1.694, 12.393], [2.368, 4.266, 11.022], [4.02, 1.155, 5.448], [10.074, 2.514, 13.468], [5.97, 4.25, 12.854], [6.523, 4.594, 15.305], [8.201, 5.135, 7.284], [9.337, 1.757, 5.854], [6.716, 5.608, 6.715], [8.785, 9.347, 16.131], [8.079, 3.522, 7.311], [2.84, 0.066, 7.486], [6.01, 0.874, 8.477], [2.025, 3.045, 9.927], [5.057, 2.26, 6.135], [9.622, 5.495, 6.513], [9.022, 1.923, 10.705], [5.81, 0.241, 11.543], [3.342, 8.028, 7.761], [1.396, 0.926, 5.407], [5.08, 5.308, 6.702], [0.412, 8.535, 12.679], [6.212, 3.167, 11.635], [7.493, 1.018, 7.798], [0.164, 9.564, 13.973], [1.116, 2.259, 13.856], [1.676, 6.366, 6.301], [5.445, 3.696, 10.322], [5.334, 4.944, 14.221], [9.884, 2.81, 9.674], [4.261, 6.503, 5.904], [3.273, 9.586, 9.809], [7.17, 5.229, 17.798], [0.707, 5.04, 6.651], [8.444, 9.452, 10.81], [0.707, 1.94, 7.679], [7.508, 7.215, 15.257], [5.08, 1.998, 7.748], [2.412, 0.768, 11.803], [9.102, 4.691, 22.054], [5.399, 2.173, 19.344], [9.161, 7.525, 19.733], [3.851, 2.104, 23.16], [7.351, 2.105, 23.162], [1.847, 6.159, 15.812], [5.6, 6.054, 23.535], [3.414, 7.258, 15.71], [2.487, 2.007, 19.382], [3.973, 7.477, 17.653], [9.075, 4.984, 19.812], [0.366, 6.419, 19.528], [0.347, 8.828, 21.778], [9.103, 3.249, 23.584], [3.85, 8.827, 21.775], [5.043, 2.48, 16.511], [5.53, 7.502, 19.657], [3.854, 6.105, 21.576], [0.122, 7.011, 13.081], [9.3, 5.18, 16.325], [7.345, 8.826, 21.777], [9.095, 9.94, 22.061], [7.348, 6.107, 21.576], [9.096, 0.805, 23.534], [0.318, 2.501, 17.974], [9.196, 3.7, 18.241], [5.598, 9.943, 22.064], [7.355, 3.577, 21.768], [2.1, 3.246, 23.578], [0.41, 1.021, 19.473], [5.653, 4.941, 19.865], [5.712, 3.688, 18.045], [9.106, 2.254, 19.73], [0.351, 6.108, 21.575], [5.603, 4.693, 22.053], [5.599, 0.808, 23.541], [0.347, 7.35, 23.164], [9.204, 10.232, 19.871], [3.849, 7.351, 23.164], [3.845, 10.216, 18.248], [9.095, 8.495, 23.589], [2.145, 7.435, 19.473], [9.094, 9.001, 18.206], [4.769, 6.461, 14.386], [7.325, 6.446, 19.481], [0.349, 2.104, 23.158], [2.098, 6.051, 23.531], [3.853, 3.575, 21.766], [2.099, 0.805, 23.531], [0.347, 0.856, 21.575], [5.604, 10.282, 19.985], [7.319, 1.213, 19.485], [7.345, 7.351, 23.165], [2.155, 4.926, 19.952], [2.108, 3.6, 18.265], [2.098, 9.938, 22.059], [5.644, 9.054, 18.242], [3.901, 6.209, 19.425], [7.403, 7.838, 17.994], [7.507, 2.648, 17.818], [2.452, 2.802, 16.453], [3.881, 4.688, 17.974], [3.856, 0.856, 21.577], [2.098, 8.494, 23.587], [2.199, 9.016, 18.171], [7.445, 9.855, 14.246], [7.346, 0.857, 21.578], [0.351, 3.576, 21.764], [5.596, 8.498, 23.593], [2.102, 4.69, 22.053], [9.099, 6.053, 23.533], [5.601, 3.251, 23.579], [2.466, 8.951, 16.094], [7.647, 5.699, 16.062], [0.293, 6.093, 16.565], [4.011, 0.93, 19.676], [8.639, 5.95, 11.35], [9.654, 4.058, 13.358], [1.433, 0.625, 15.608], [0.148, 7.544, 17.651], [9.154, 10.221, 14.527], [3.593, 1.566, 14.432], [2.619, 2.031, 12.942], [7.338, 10.331, 18.105], [10.083, 5.491, 12.285], [0.459, 10.191, 17.868], [4.04, 4.108, 14.738], [6.674, 1.726, 14.828], [5.848, 9.11, 16.187], [1.923, 10.1, 19.966], [0.56, 5.018, 18.025]]}, "structure_after_r2SCAN": {"cell_angstrom": [10.5, 10.5, 29.0], "elements": "O O Si O O O O O O Si Si O Si Si Si O O O Si O O O Si O O O Si Si O O Si O O O Si O Si O O Si O O O O O Si O Si O Si Si O O Si Si Si O O O O O Si O O O O Si Si O O O O Hf O O Hf Hf O O Hf O O O Hf O O O O O O O O O Hf O O O Hf Hf O O Hf O Hf O O Hf O Hf O Hf O O O Hf O Hf Hf O O O O O Hf Hf O Hf Hf Hf Hf O O O O O O Hf O O O O Hf O O O Al Al Al O O Sr O Al O Al O Al O O Sr O O O", "tags": "0111101110000010111110111110000101101110001000100110001101101110110101012112212111112221121122221122211112222121211112222211211211111122112222221111111111111111111", "positions_angstrom": [[4.499, 5.243, 8.231], [10.001, 1.642, 12.086], [4.173, 2.658, 15.501], [9.502, 1.417, 14.593], [2.065, 8.637, 12.013], [5.368, 9.921, 8.061], [1.06, 4.884, 11.403], [7.248, 9.887, 11.76], [4.66, 9.738, 11.956], [0.792, 3.009, 8.882], [7.914, 2.068, 6.607], [8.447, 5.785, 8.741], [2.76, 0.124, 5.867], [0.438, 2.083, 6.097], [7.879, 6.455, 10.119], [2.792, 8.955, 5.454], [3.556, 5.334, 10.53], [8.097, 8.106, 10.031], [4.983, 5.152, 9.794], [3.24, 3.451, 12.191], [9.847, 9.033, 11.763], [0.823, 3.657, 5.712], [3.085, 9.772, 11.394], [5.895, 0.875, 10.061], [6.231, 6.172, 10.134], [7.818, 2.667, 11.16], [7.719, 8.568, 15.486], [3.788, 9.513, 8.254], [1.086, 4.467, 8.163], [6.609, 2.054, 5.602], [2.963, 7.455, 6.284], [8.918, 0.33, 10.127], [4.731, 3.863, 5.977], [5.843, 1.655, 12.364], [2.446, 4.203, 11.004], [4.02, 1.155, 5.448], [10.298, 2.449, 13.47], [6.26, 4.17, 12.828], [6.972, 4.443, 15.281], [8.201, 5.135, 7.284], [9.337, 1.757, 5.854], [6.716, 5.608, 6.715], [9.202, 9.194, 16.13], [8.079, 3.522, 7.311], [2.84, 0.066, 7.486], [6.01, 0.874, 8.477], [2.058, 3.005, 9.905], [5.057, 2.26, 6.135], [9.622, 5.495, 6.513], [9.151, 1.839, 10.722], [5.881, 0.199, 11.527], [3.342, 8.028, 7.761], [1.396, 0.926, 5.407], [5.08, 5.308, 6.702], [0.569, 8.437, 12.682], [6.321, 3.096, 11.591], [7.493, 1.018, 7.798], [0.486, 9.462, 13.996], [1.337, 2.222, 13.888], [1.676, 6.366, 6.301], [5.564, 3.678, 10.298], [5.764, 4.858, 14.229], [9.907, 2.799, 9.687], [4.261, 6.503, 5.904], [3.307, 9.586, 9.809], [7.702, 5.044, 17.756], [0.707, 5.04, 6.651], [8.554, 9.411, 10.879], [0.707, 1.94, 7.679], [8.035, 7.022, 15.25], [5.08, 1.998, 7.748], [2.547, 0.679, 11.894], [9.653, 4.512, 22.04], [5.91, 1.993, 19.292], [9.692, 7.349, 19.728], [4.402, 1.925, 23.146], [7.902, 1.926, 23.148], [2.378, 6.092, 15.799], [6.151, 5.874, 23.521], [3.945, 7.19, 15.711], [3.023, 1.814, 19.379], [4.452, 7.313, 17.675], [9.619, 4.8, 19.795], [0.891, 6.248, 19.51], [0.898, 8.648, 21.764], [9.654, 3.069, 23.57], [4.401, 8.647, 21.761], [5.484, 2.332, 16.436], [6.056, 7.308, 19.657], [4.406, 5.926, 21.562], [0.236, 6.922, 13.078], [9.838, 4.989, 16.304], [7.896, 8.646, 21.763], [9.646, 9.76, 22.048], [7.9, 5.927, 21.562], [9.647, 0.626, 23.52], [0.844, 2.33, 17.997], [9.719, 3.516, 18.227], [6.149, 9.764, 22.05], [7.906, 3.397, 21.754], [2.651, 3.067, 23.564], [0.927, 0.836, 19.461], [6.207, 4.749, 19.842], [6.232, 3.505, 17.984], [9.628, 2.078, 19.723], [0.902, 5.928, 21.561], [6.154, 4.514, 22.039], [6.15, 0.629, 23.527], [0.898, 7.171, 23.15], [9.73, 10.051, 19.858], [4.4, 7.172, 23.15], [4.382, 10.036, 18.283], [9.646, 8.315, 23.575], [2.662, 7.258, 19.48], [9.61, 8.819, 18.185], [5.28, 6.392, 14.388], [7.855, 6.246, 19.457], [0.9, 1.924, 23.144], [2.65, 5.872, 23.517], [4.404, 3.396, 21.752], [2.65, 0.625, 23.517], [0.898, 0.677, 21.561], [6.153, 10.114, 19.989], [7.84, 1.038, 19.46], [7.896, 7.171, 23.152], [2.689, 4.747, 19.952], [2.628, 3.423, 18.286], [2.65, 9.759, 22.045], [6.165, 8.856, 18.26], [4.422, 6.026, 19.411], [7.925, 7.652, 18.004], [8.025, 2.468, 17.824], [2.89, 2.687, 16.455], [4.401, 4.506, 17.978], [4.408, 0.677, 21.563], [2.65, 8.314, 23.573], [2.725, 8.854, 18.175], [7.804, 9.672, 14.267], [7.897, 0.677, 21.564], [0.902, 3.397, 21.75], [6.147, 8.318, 23.579], [2.654, 4.511, 22.039], [9.65, 5.874, 23.519], [6.152, 3.071, 23.565], [3.0, 8.877, 16.105], [8.181, 5.488, 16.008], [0.826, 5.918, 16.543], [4.553, 0.768, 19.666], [8.704, 5.855, 11.36], [9.799, 3.975, 13.385], [1.835, 0.478, 15.566], [0.654, 7.367, 17.634], [9.483, 10.122, 14.541], [3.88, 1.52, 14.383], [2.825, 1.994, 12.947], [7.844, 10.145, 18.098], [10.163, 5.415, 12.28], [0.972, 10.023, 17.856], [4.46, 4.046, 14.764], [6.995, 1.607, 14.622], [6.28, 8.81, 16.208], [2.44, 9.913, 19.958], [1.107, 4.853, 18.005]]}, "run_times": ["melt and quench of 2 cells with the learned potential PET-MAD, 64 runs (163 atoms): 3,071 to 5,896 s each on 4 vCPUs (AMD EPYC, Intel Xeon).", "r²SCAN relaxation, 128 runs (163 atoms): 116 to 960 s each on 16 vCPUs (AMD EPYC, Intel Xeon).", "HSE06 single point, 4 runs (163 atoms): 497 to 855 s each on 16 vCPUs (AMD EPYC, Intel Xeon)."]}